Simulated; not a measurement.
{"material": "amorphous La₀.₅Ti₀.₅O₁.₀₇N₀.₄₆ on monolayer MoS₂", "family": "amorphous insulators on monolayer channels", "design": {"channel": "MoS2", "host": "La", "guest": "Ti", "share": 0.5, "nitrogen": 0.3}, "what": "one cell of amorphous La₀.₅Ti₀.₅O₁.₀₇N₀.₄₆", "formula": "La20Ti20N18O43", "method": "Quenched from the melt with the learned potential PET-MAD, which also gave the vibrations, and relaxed with its cell in r²SCAN (our DFT code). The gap with vibrations is from one snapshot, so its difference from the gap at rest is noisy. A gap is at Γ. It passes over one filled level for every 20 anions, and up to as many empty ones that are spread over fewer than ten atoms. The optical permittivity is from r²SCAN in VASP.", "check_against_measurements": {"summary": "This method failed its check, against 20 barriers for holes by photoemission on MoS₂ and WS₂ of one or more layers. A change of insulator was 1.31 eV off (root mean square), where 0.5 was allowed and predicting no change gives 1.28. The values were 1.0 eV off, and the worst, one each of TiO₂ and ZnO, 2.5 eV. Three changes of channel on silica were 0.95 eV off, against 0.57. Six conduction edges by internal photoemission were from 0.4 eV too low to 1.4 eV too high. These figures are from before hydrogen was tethered to the anions in the melt. The channel's gap, which the barrier for electrons subtracts, is unchecked, as are the density, the permittivity and the bonds.", "properties": {}}, "caveats": ["By our own rule, a cell is partly crystallised if its cations' strongest Bragg peak is over half a perfect crystal's. Glassy ones have 0.15 to 0.4 of it, and some lie between.", "The hybrid's gaps of these glasses can miss those of real films by about 2 eV either way. Silica's is 9.9 eV against a measured 8.9 (Afanas'ev and Stesmans, 2000)."], "quench_ps": 13.8, "partly_crystallised": false, "density_g_cm3": 5.118, "optical_permittivity_zz": 5.202, "gap_ev": {"r2scan": 2.362, "hse06": 3.256, "dielectric_dependent_pbe0": 3.549, "dielectric_dependent_pbe0_with_vibrations": 3.959}, "cations": {"La": {"anions_around": 7.05, "median_bond_angstrom": 2.522}, "Ti": {"anions_around": 4.85, "median_bond_angstrom": 1.921}}, "largest_force_left_ev_angstrom": 0.1, "structure_from_learned_potential": {"lattice_angstrom": [[11.505, 0.0, 0.0], [0.0, 11.505, 0.0], [0.0, 0.0, 11.505]], "sites_fractional": [["O", 0.6604, 0.3148, 0.3395], ["La", 0.4242, 0.9458, 0.3852], ["La", 0.9296, 0.0755, 0.5419], ["La", 0.2286, 0.8304, 0.6056], ["O", 0.3343, 0.0224, 0.5602], ["O", 0.078, 0.8586, 0.7982], ["O", 0.144, 0.9627, 0.9879], ["La", 0.3406, 0.9312, 0.0175], ["La", 0.6081, 0.8674, 0.7953], ["Ti", 0.5824, 0.6784, 0.0275], ["O", 0.1917, 0.6647, 0.8582], ["N", 0.6416, 0.8256, 0.0096], ["La", 0.6634, 0.5199, 0.2639], ["Ti", 0.0872, 0.7818, 0.937], ["O", 0.8272, 0.0859, 0.0325], ["O", 0.9068, 0.0628, 0.7454], ["O", 0.5618, 0.0263, 0.6599], ["O", 0.247, 0.021, 0.221], ["La", 0.9163, 0.7997, 0.6863], ["N", 0.7465, 0.9396, 0.1868], ["Ti", 0.4066, 0.0387, 0.7133], ["La", 0.673, 0.5576, 0.6193], ["O", 0.7461, 0.5859, 0.037], ["O", 0.8058, 0.4807, 0.817], ["N", 0.9823, 0.6449, 0.9299], ["Ti", 0.3283, 0.1596, 0.2026], ["O", 0.7976, 0.3253, 0.101], ["Ti", 0.8241, 0.6148, 0.8978], ["O", 0.4179, 0.7262, 0.0073], ["La", 0.979, 0.566, 0.4484], ["N", 0.2651, 0.4952, 0.0555], ["O", 0.4728, 0.0226, 0.8835], ["Ti", 0.5987, 0.8507, 0.1905], ["O", 0.6013, 0.873, 0.3569], ["O", 0.7523, 0.9699, 0.8653], ["N", 0.713, 0.2315, 0.7991], ["N", 0.3574, 0.1692, 0.0421], ["La", 0.3165, 0.6653, 0.1969], ["O", 0.0134, 0.1897, 0.1708], ["O", 0.077, 0.2079, 0.6444], ["N", 0.9548, 0.2322, 0.9037], ["Ti", 0.3718, 0.3731, 0.0782], ["Ti", 0.7411, 0.2943, 0.4754], ["O", 0.8258, 0.6657, 0.5463], ["Ti", 0.0217, 0.2339, 0.327], ["N", 0.0315, 0.4349, 0.0718], ["La", 0.4542, 0.3442, 0.3942], ["O", 0.9759, 0.8245, 0.2915], ["O", 0.5667, 0.5743, 0.8911], ["La", 0.3131, 0.3346, 0.7415], ["O", 0.1072, 0.9851, 0.601], ["N", 0.5486, 0.5426, 0.4455], ["Ti", 0.7881, 0.9209, 0.0302], ["N", 0.307, 0.5488, 0.6549], ["O", 0.1669, 0.7638, 0.0825], ["N", 0.2869, 0.2752, 0.5324], ["O", 0.8387, 0.906, 0.5433], ["N", 0.1346, 0.4353, 0.8193], ["N", 0.2888, 0.3184, 0.2197], ["La", 0.9542, 0.3543, 0.7287], ["N", 0.1325, 0.5845, 0.2522], ["N", 0.3495, 0.7537, 0.443], ["O", 0.935, 0.8489, 0.0301], ["O", 0.2666, 0.1288, 0.7399], ["O", 0.8381, 0.6077, 0.3027], ["La", 0.7111, 0.1572, 0.1927], ["Ti", 0.4772, 0.1789, 0.936], ["Ti", 0.1996, 0.1364, 0.5634], ["Ti", 0.9481, 0.2923, 0.054], ["N", 0.0873, 0.455, 0.5875], ["La", 0.9651, 0.6613, 0.1549], ["Ti", 0.8195, 0.1261, 0.8666], ["O", 0.44, 0.3477, 0.9182], ["La", 0.3966, 0.6495, 0.8182], ["O", 0.5112, 0.6801, 0.6475], ["La", 0.0919, 0.0675, 0.8237], ["O", 0.8705, 0.2138, 0.3794], ["O", 0.6015, 0.2, 0.0273], ["La", 0.6552, 0.3942, 0.9526], ["Ti", 0.1489, 0.4378, 0.1965], ["O", 0.6001, 0.3207, 0.5746], ["La", 0.0539, 0.9663, 0.1742], ["N", 0.5725, 0.6875, 0.1892], ["O", 0.4724, 0.2011, 0.7525], ["O", 0.7611, 0.7169, 0.7901], ["O", 0.742, 0.1581, 0.5605], ["O", 0.5059, 0.4316, 0.1422], ["O", 0.1043, 0.1301, 0.4159], ["Ti", 0.1272, 0.5222, 0.9515], ["O", 0.8271, 0.4104, 0.5351], ["O", 0.371, 0.8818, 0.7535], ["O", 0.4506, 0.9086, 0.1825], ["Ti", 0.6228, 0.1895, 0.6754], ["Ti", 0.1531, 0.5622, 0.6937], ["La", 0.7923, 0.808, 0.3817], ["N", 0.0777, 0.3778, 0.3548], ["O", 0.0763, 0.6884, 0.6101], ["Ti", 0.4136, 0.619, 0.5096], ["O", 0.4571, 0.1499, 0.2969], ["O", 0.313, 0.4968, 0.4193], ["Ti", 0.1961, 0.4019, 0.477]]}, "structure_after_r2scan": {"lattice_angstrom": [[11.51, 0.044, -0.062], [0.044, 11.865, -0.148], [-0.062, -0.148, 11.109]], "sites_fractional": [["O", 0.6656, 0.3436, 0.3405], ["La", 0.4381, 0.9533, 0.3821], ["La", 0.9129, 0.0547, 0.5425], ["La", 0.2179, 0.8356, 0.6023], ["O", 0.3159, 0.0271, 0.539], ["O", 0.0818, 0.8511, 0.8191], ["O", 0.1673, 0.9515, 0.0079], ["La", 0.378, 0.9109, 0.9761], ["La", 0.6157, 0.883, 0.7434], ["Ti", 0.6178, 0.6806, 0.9759], ["O", 0.2541, 0.7386, 0.9442], ["N", 0.7108, 0.7939, 0.0475], ["La", 0.6267, 0.5653, 0.2581], ["Ti", 0.1145, 0.8043, 0.9746], ["O", 0.8148, 0.0961, 0.0339], ["O", 0.9211, 0.0325, 0.752], ["O", 0.5361, 0.0351, 0.6114], ["O", 0.2768, 0.0301, 0.2661], ["La", 0.9101, 0.8015, 0.7284], ["N", 0.7143, 0.9596, 0.2054], ["Ti", 0.3912, 0.0581, 0.6931], ["La", 0.679, 0.5559, 0.6502], ["O", 0.7506, 0.5641, 0.0351], ["O", 0.8285, 0.4647, 0.818], ["N", 0.0009, 0.6494, 0.9549], ["Ti", 0.3507, 0.1443, 0.1886], ["O", 0.804, 0.3188, 0.0888], ["Ti", 0.8487, 0.5926, 0.9121], ["O", 0.5102, 0.7673, 0.8753], ["La", 0.9607, 0.5557, 0.4559], ["N", 0.2561, 0.5109, 0.0805], ["O", 0.4976, 0.028, 0.8508], ["Ti", 0.6065, 0.8389, 0.176], ["O", 0.6015, 0.7709, 0.3227], ["O", 0.7639, 0.9484, 0.877], ["N", 0.7126, 0.2026, 0.7914], ["N", 0.3569, 0.1192, 0.0193], ["La", 0.2863, 0.6669, 0.2442], ["O", 0.0125, 0.1696, 0.1652], ["O", 0.0467, 0.2064, 0.6115], ["N", 0.9615, 0.215, 0.8911], ["Ti", 0.3618, 0.3836, 0.0875], ["Ti", 0.7412, 0.3026, 0.4746], ["O", 0.8281, 0.6634, 0.5726], ["Ti", 0.0038, 0.221, 0.3208], ["N", 0.0406, 0.4081, 0.0591], ["La", 0.4539, 0.3494, 0.3746], ["O", 0.9544, 0.8567, 0.3431], ["O", 0.5783, 0.538, 0.8507], ["La", 0.3183, 0.3425, 0.7191], ["O", 0.1003, 0.9898, 0.6038], ["N", 0.5143, 0.5438, 0.4438], ["Ti", 0.7974, 0.9317, 0.0507], ["N", 0.3258, 0.6026, 0.6586], ["O", 0.1419, 0.7812, 0.1558], ["N", 0.2782, 0.2678, 0.5098], ["O", 0.7859, 0.9031, 0.6006], ["N", 0.169, 0.4774, 0.8229], ["N", 0.2923, 0.2928, 0.2003], ["La", 0.9759, 0.352, 0.7283], ["N", 0.0836, 0.5803, 0.2646], ["N", 0.3486, 0.7686, 0.4373], ["O", 0.9485, 0.8804, 0.0644], ["O", 0.25, 0.156, 0.7191], ["O", 0.8164, 0.6255, 0.3173], ["La", 0.6945, 0.1657, 0.1989], ["Ti", 0.4693, 0.1743, 0.9264], ["Ti", 0.1837, 0.1373, 0.5462], ["Ti", 0.9498, 0.2714, 0.0478], ["N", 0.1136, 0.4557, 0.5833], ["La", 0.9425, 0.7021, 0.1757], ["Ti", 0.8246, 0.1073, 0.8644], ["O", 0.4115, 0.3447, 0.9249], ["La", 0.3862, 0.5994, 0.8837], ["O", 0.5629, 0.7224, 0.6133], ["La", 0.1091, 0.0526, 0.8287], ["O", 0.8553, 0.2091, 0.371], ["O", 0.585, 0.2131, 0.0283], ["La", 0.6674, 0.3779, 0.9452], ["Ti", 0.1332, 0.4443, 0.2108], ["O", 0.6062, 0.328, 0.5815], ["La", 0.085, 0.9659, 0.2192], ["N", 0.5161, 0.6677, 0.0971], ["O", 0.4645, 0.2074, 0.7395], ["O", 0.7655, 0.69, 0.8195], ["O", 0.7272, 0.1548, 0.5369], ["O", 0.4923, 0.4246, 0.1702], ["O", 0.0822, 0.1093, 0.3999], ["Ti", 0.1169, 0.5208, 0.9753], ["O", 0.8349, 0.4084, 0.5485], ["O", 0.3179, 0.9366, 0.7566], ["O", 0.4628, 0.9092, 0.1696], ["Ti", 0.6179, 0.1864, 0.6591], ["Ti", 0.1682, 0.5728, 0.6806], ["La", 0.7749, 0.804, 0.4216], ["N", 0.0581, 0.3644, 0.3448], ["O", 0.073, 0.6886, 0.6231], ["Ti", 0.4375, 0.6577, 0.5276], ["O", 0.4865, 0.1508, 0.2837], ["O", 0.2729, 0.4754, 0.3561], ["Ti", 0.1863, 0.387, 0.4518]]}, "run_times": ["r²SCAN and HSE06 on the channel in our DFT code, 2 runs (3 to 12 atoms): 8 to 30 s each on 16 vCPUs (AMD EPYC, Intel Xeon).", "melt, quench and vibrations of the glass with PET-MAD, 6 runs (101 atoms): 1,423 to 3,233 s each on 4 vCPUs (AMD EPYC).", "r²SCAN relaxation of the glass in our DFT code, 6 runs (101 atoms): 284 to 689 s each on 16 vCPUs (AMD EPYC, Intel Xeon).", "levels of the glass in our DFT code, once with HSE06 and twice with dielectric-dependent PBE0, 6 runs (101 atoms): 313 to 1,144 s each on 16 vCPUs (AMD EPYC, Intel Xeon).", "melt and quench of the film with PET-MAD, 16 runs (122 atoms): 1,397 to 2,246 s each on 4 vCPUs (AMD EPYC).", "relaxation of the sheet on the film with PET-MAD and D3, 16 runs (158 atoms): 361 to 714 s each on 4 vCPUs (AMD EPYC).", "r²SCAN+rVV10 relaxation of the stack in our DFT code, 16 runs (158 atoms): 100 to 171 s each on 16 vCPUs (AMD EPYC, Intel Xeon)."]}